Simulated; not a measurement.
{"material": "amorphous Si₉₄Ca₆ oxynitride with 27% N", "nominal_atomic_percent": {"Ca": 2.21, "N": 17.03, "O": 46.06, "Si": 34.7}, "how_its_cells_were_made": "The learned potential PET-MAD-S 1.6 cooled 6 melts of about 100 atoms (starting temperature 3800 to 4500 K) at 83 to 99 K/ps, with its pressure corrected to DFT's, to 45% of their starting temperature, and then to 300 K in a few ps. VASP, in r²SCAN+rVV10 without spin, then relaxed each glass's atoms and volume at 0 K. Springs kept the hot anions from pairing. So fast a quench leaves more disorder than a real glass has, and the composition may really crystallise or unmix.", "cell": "Number 1 of 6. One cell's values scatter about the glass's.", "atoms_in_the_cell": {"Ca": 2, "N": 18, "O": 47, "Si": 36}, "structure": {"method": "A learned potential's quench, last relaxed in r²SCAN+rVV10 by our DFT code.", "cubic_cell_side_angstrom": 11.112, "positions_angstrom": {"Ca": [[4.24, 7.18, 0.23], [0.54, 7.16, 4.73]], "N": [[7.84, 1.09, 4.73], [8.14, 6.62, 8.28], [4.21, 8.79, 2.22], [8.15, 9.22, 0.12], [1.01, 1.65, 0.92], [1.25, 8.64, 2.5], [2.48, 3.02, 10.57], [0.55, 1.48, 8.82], [9.88, 8.51, 3.79], [5.36, 2.08, 3.28], [1.99, 0.03, 10.1], [6.33, 7.47, 1.49], [0.66, 9.94, 7.97], [7.95, 7.34, 5.59], [4.82, 0.18, 10.52], [10.16, 1.81, 3.24], [6.83, 8.8, 3.96], [10.36, 10.51, 1.74]], "O": [[9.55, 2.72, 8.5], [2.7, 1.28, 4.07], [0.01, 6.4, 2.49], [0.26, 3.48, 6.76], [4.92, 7.89, 5.51], [5.38, 6.29, 7.89], [3.65, 9.31, 10.98], [10.35, 10.47, 10.2], [7.84, 4.22, 9.56], [3.89, 5.26, 10.63], [9.96, 5.63, 6.29], [5.56, 2.51, 0.48], [1.75, 8.3, 6.66], [5.08, 2.09, 8.73], [10.54, 8.21, 0.52], [3.53, 4.32, 8.19], [8.01, 6.41, 3.14], [10.19, 5.55, 9.94], [6.05, 10.25, 1.61], [7.6, 2.65, 2.29], [2.27, 11.11, 6.25], [5.41, 1.46, 5.97], [10.2, 7.97, 6.85], [1.33, 6.66, 0.25], [8.03, 6.37, 11.0], [5.34, 6.13, 3.68], [10.23, 1.26, 6.25], [6.2, 7.78, 9.88], [1.5, 5.09, 9.31], [3.25, 2.94, 2.13], [9.64, 4.29, 2.2], [2.94, 9.73, 4.31], [1.16, 4.26, 1.78], [0.55, 7.47, 9.0], [5.51, 3.91, 6.69], [9.59, 1.93, 0.83], [6.16, 4.65, 1.88], [7.33, 1.65, 9.95], [7.34, 2.41, 7.51], [0.23, 4.73, 4.32], [3.67, 0.32, 1.88], [6.5, 8.62, 7.26], [0.56, 10.67, 4.14], [3.46, 9.83, 8.28], [2.88, 7.15, 3.97], [3.76, 5.6, 5.86], [9.24, 3.36, 5.15]], "Si": [[6.53, 6.09, 2.53], [5.76, 2.42, 7.27], [0.47, 10.92, 9.28], [7.33, 7.84, 0.08], [8.98, 6.85, 6.81], [8.03, 2.72, 8.94], [4.24, 6.65, 4.74], [2.21, 9.85, 7.25], [5.91, 8.86, 2.49], [1.51, 1.66, 10.3], [3.5, 10.47, 9.81], [10.47, 4.24, 5.65], [10.92, 9.62, 3.08], [0.56, 6.18, 9.96], [3.75, 1.59, 2.87], [2.85, 8.62, 3.14], [8.36, 7.84, 3.96], [9.71, 9.63, 0.35], [11.07, 4.81, 2.68], [9.38, 1.71, 4.86], [6.1, 3.01, 1.91], [5.7, 1.58, 10.22], [8.59, 5.65, 9.68], [6.53, 7.37, 8.33], [4.54, 5.07, 7.21], [6.32, 1.54, 4.61], [9.16, 2.74, 2.16], [2.06, 11.03, 4.65], [2.95, 4.43, 9.7], [6.5, 8.27, 5.62], [10.73, 2.17, 7.56], [1.99, 3.03, 1.13], [0.54, 7.51, 1.41], [0.39, 8.33, 7.69], [10.7, 1.06, 1.7], [4.52, 10.35, 0.98]]}}, "density": {"method": "The volume that VASP's r²SCAN+rVV10 gave after the learned potential's quench.", "known_error": "It was 4% from the measured density (root mean square) in 45 oxide glasses and dense films.", "g_per_cm3": 2.54}, "thermal_conductivity": {"method": "Calculated by the harmonic theory of Allen and Feldman, in r²SCAN+rVV10 without spin, by our plane-wave PAW DFT code. That relaxed the cell's atoms again at its volume, to 0.003 eV/Å, and found its force constants by perturbation theory, at 500 eV and Γ. They were interpolated to 4×4×4 wavevectors, with the long-ranged forces of the Born charges. A mode's diffusivity sums its couplings to the others by the heat flux, and we gave that sum's delta function a Gaussian's standard deviation of 1.5 meV, which is four spacings of the lower half of the modes. The modes have Bose–Einstein statistics, and the structure is frozen at every temperature. Anharmonicity, the long free paths of sound waves, any electrons' heat and a film's interfaces are left out.", "known_error": "It usually reads low, and it failed its check on films. For about 55 bulk oxide glasses at room temperature, it gave a median 0.8 of the measured value, and 0.65 to 1.1 for eight in ten. About a quarter of those were measured as diffusivities, which we multiplied by our own heat capacities. For 19 oxide and nitride films the median was 0.8 too, but that range was 0.5 to 1.6, and it predicted the changes between one laboratory's films no better than assuming none. In–Zn and In–Ga–Zn oxides read 0.45 to 0.75, and no oxide of Hf or Zr could be checked. Other temperatures are nearly unchecked, and the cold values can be much lower still, as Si₃N₄'s was at 100 K.", "at_300_k_w_per_m_k": 0.945, "along_x_y_and_z_at_300_k_w_per_m_k": [0.886, 0.855, 1.09], "by_temperature_w_per_m_k": {"100 K": 0.42, "150 K": 0.613, "200 K": 0.755, "250 K": 0.862, "300 K": 0.945, "400 K": 1.06, "500 K": 1.13, "600 K": 1.18}}, "dielectric_response": {"method": "Perturbation theory in r²SCAN+rVV10 by our DFT code, on a shifted 2×2×2 mesh, with the ions' part from the harmonic modes at Γ. One soft mode can dominate that part in a cell.", "known_error": "These weren't themselves checked against measurements. In 356 oxide cells both constants were a median 2% above those of a method in VASP, whose static constant erred by about 25% against measured oxides. That one was 1.6 to 1.8 times too high for five of nine films with much La or Zr, and only 0.4 to 0.6 of the four highest measured constants, those of Nb₂O₅, SrTa₂O₆, LaLuO₃ and a bismuth borate.", "electronic_dielectric_constant": 2.68, "static_dielectric_constant": 5.44, "mean_born_charges_e": {"Ca": 2.37, "N": -2.08, "O": -1.74, "Si": 3.18}}, "run_times": ["r²SCAN+rVV10 relaxation, perturbation theory with a field and Allen–Feldman sums in our DFT code (103 atoms): 426 s on 16 vCPUs (AMD EPYC)."]}